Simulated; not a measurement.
{"formula": "K3Np2HfS6", "space_group": "C2/m", "property": "Bader charges", "method": {"name": "r²SCAN+rVV10, with Bader's analysis of the density", "program": "our DFT code", "known_error": "In our tests on over 100 crystals, our DFT code's and VASP's mean charges of an element differed by 0.01 e in the median, and by about 0.3 e at most, in perchlorates, where our DFT code's match a calculation with all the electrons."}, "notes": ["A Bader charge is not an oxidation state: in a salt it's usually smaller, and in an alloy it also counts how the atoms share the space.", "Our own script averages the atoms' charges, and gives any maximum of the density on a bond between two like atoms of a non-metal or metalloid to those atoms.", "Electrons between the atoms, as in an electride, count as an atom's unless the density has a maximum there.", "The values leave out spin–orbit coupling.", "The remaining notes are on the crystal's structure and ground state.", "A partly filled 5f shell has several states in r²SCAN, and a calculation can end in one that is up to 0.1 eV per atom above the lowest, with another gap and another ranking of the magnetic orders. In our tests, r²SCAN's volumes for metals with moments on uranium, plutonium or americium ran from 6% too small to 15% too large.", "The ground state's moments on neptunium are the spins alone, without the orbital moments that spin–orbit coupling brings. The real moments on neptunium, and their order, may be quite different, and in many such metals they vanish.", "r²SCAN+rVV10 can give a metal moments that are too large, or that the real one lacks, and can choose the wrong order."], "caution": "The crystal's structure or ground state is in some doubt; see the notes after the results.", "structure": {"cell": {"a": 6.901, "b": 11.929, "c": 7.629, "beta": 107.55}, "sites": [["K", "2a", 0, 0, 0], ["K", "4g", 0, 0.329, 0], ["Np", "4h", 0, 0.1663, 0.5], ["Hf", "2d", 0, 0.5, 0.5], ["S", "4i", 0.259, 0, 0.7057], ["S", "8j", 0.2237, 0.3447, 0.7045]], "relaxed_in": "r²SCAN+rVV10", "starting_structure": "a calculated one from the Alexandria database"}, "values": {"mean_charges_e": {"K": 0.79, "Np": 1.8, "Hf": 2.14, "S": -1.35}, "mean_basin_volumes_Å3": {"K": 20.4, "Np": 21.3, "Hf": 13.2, "S": 30.4}}, "ground_state": {"method": "r²SCAN+rVV10", "program": "our DFT code", "energy_above_hull_meV_per_atom": 29, "magnetic_order": "antiferromagnetic", "kind_of_order_is_decided_in_this_method": false}, "notes_on_the_results": {"notes": ["The remaining notes are on the crystal's structure and ground state.", "The magnetic order is undecided, since the lowest states are too close to rank with confidence.", "The ground state's Fermi level lies about 0.4 eV above a gap of about 0.7 eV, with 2 electrons between them for every 24 atoms. DFT can miss strong correlation in the 5f bands of neptunium, so the real states at the Fermi level may be quite different."]}, "run_times": {"this_property": ["Our DFT code, r²SCAN+rVV10 single point with Bader charges, with its SCF unconverged (24 atoms, 180 k-points, spin-polarised): 13 min on 16 vCPUs (Intel Xeon).", "Our DFT code, r²SCAN+rVV10 single point with Bader charges (24 atoms, 180 k-points, spin-polarised): 34 min on 32 vCPUs (Intel Xeon).", "Together these used 22 vCPU-hours."]}}